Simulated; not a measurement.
{"reaction": "[Sn(H₃SiO₄)(H₂O)₃]⁺ + H₃SiO₄⁻ ⇌ [Sn(H₃SiO₄)₂(H₂O)₂] + H₂O", "what": "Binding of H₃SiO₄⁻, to give Sn(II) with 2 × silicate, at a net charge of 0", "ligand": {"name": "silicate", "as_a_neutral_molecule": "H₄SiO₄", "SMILES_without_its_movable_protons,_and_with_its_donors_numbered": "[O-:1][Si]([O-:2])([O-:3])[O-:4]"}, "about": "An equilibrium in water at 25 °C and infinite dilution, of the sort that decides what wet etches, cleans and polishes dissolve and keep in solution. A complex here has one central atom, and is given in its lowest form found, with whatever number of bound waters that has. Ions and ligands are crossed to fill series, so many of these species would really precipitate, polymerise or react further, or form too slowly to be seen, and none of that is considered.", "series": ["Binding of H₃SiO₄⁻, to give M(II) with 2 × silicate, at a net charge of 0", "Binding of L, with a charge of −1, to give Sn(II) with 2 × L, at a net charge of 0", "Binding of H₃SiO₄⁻, to give Sn(II) with n × silicate, at a net charge of +2 − n"], "method": {"solvent": "There are two models of the water, both inside a continuum. The fuller one gives each solute 12 explicit outer waters, beyond any that are bound to its centre. The other has no outer waters. The continuum has no hydrogen bonds, and hydrates small or highly charged ions too weakly, so without outer waters a reaction that neutralises charge is often too favourable by many powers of ten.", "structures": "The learned potential OrbMol-v2, with a cheap continuum and corrections from DFT, searched the number of bound waters, the donors, the protons' places, the shape and the conformation. The lowest forms were then relaxed in B3LYP-D4 by PySCF, in C-PCM water with SMD's radii, with def2-SVP on H to F, def2-TZVP on heavier atoms (less the main groups' f functions), and diffuse functions on N, chalcogens and halogens. They were ranked by their free energy in ωB97M-V, the main method, less 8 kJ/mol for each bound water, which is our estimate of its gain from outer waters. The lowest was given outer waters, as were any close second and any likely form with one or two more bound waters, which may last only among outer ones. The lowest of those was then taken, by that method and the potential's vibrations, or by DFT's own where those were in doubt. It's used in every method. The model with no outer waters uses the form from which that cluster was begun, which needn't be its own lowest. Except under its clusters, a species is described below as it is with no outer waters.", "outer_waters": "The learned potential searched about 250 arrangements of the outer waters on that form, and B3LYP-D4 relaxed the whole of the likeliest cluster in which the solute keeps its protons and ligands. Its vibrations are from one-sided differences of DFT's forces, less the potential's estimate of their anharmonic error. A solute X has the chemical potential of X(H₂O)₁₂, less that of (H₂O)₁₂ at a twelfth of the liquid's concentration. One minimum so stands for the liquid's many arrangements. Bound waters may come off as it relaxes, which leaves more than 12 outer ones, and those further ones are subtracted at water's own chemical potential. The solute's conformation isn't searched again among the waters, so it may keep an inner hydrogen bond that they would really open. A free ligand, or an ion with only water's ligands, usually has the mean of two or three independent searches. Any CCSD(T) value with outer waters is ωB97M-V's, plus what CCSD(T) changes in the reaction without them, in which each proton is for this counted as H₃O⁺ less H₂O. There is none if a species has another form among the waters.", "free_energies": "All methods share the terms for nuclear motion: a rigid rotor with B3LYP-D4's unscaled harmonic vibrations, from differences of its forces, with Grimme's free-rotor entropy for modes under about 100 cm⁻¹. Small imaginary wavenumbers, which waters' nearly free turns often give, count as real. The terms include the spin's multiplicity and the symmetry number, which for a complex and its clusters is that of its donors on the nearest ideal polyhedron, halved if it's chiral and its ligand isn't. A linear complex has the whole molecule's, if that is larger. Other forms, conformers and orbital degeneracy aren't counted. Solutes are at 1 mol/L, and water is the pure liquid.", "energies": "Final energies are single points by PySCF, in the def2-TZVPD basis with density fitting, in SMD's continuum of water at 25 °C, with SMD18's radii for Br and I and at least 2 Å for each metal. Elements past Kr have def2's scalar-relativistic core potentials, and there is no other relativity, no spin–orbit coupling and no counterpoise correction. The second continuum is C-PCM, with 1.2 times the van der Waals radii (1.32 Å for H, and at least 2.4 Å for metals) and no surface tensions. The values in a vacuum are on the same structures. There most ions with two or more negative charges don't bind their last electrons, which only the basis holds in. CCSD(T) is a composite estimate of its basis limit in a vacuum, with ωB97M-V's solvation energy added: Hartree–Fock in quadruple zeta, MP2's correlation extrapolated from triple and quadruple zeta (both by PySCF), and Psi4's DLPNO-CCSD(T) less its local MP2 in triple zeta, with its normal cut-offs, but for a tight one on pairs and looser ones on triples. The bases are jun-cc-pV(n+d)Z for H, B to F and Al to Cl, cc-pwCVnZ for the d block, and aug-cc-pwCVnZ less its highest diffuse shell for the heavier p block, with core potentials from Cu on. The d block's outer cores and the heavier p block's d shells are correlated, and other cores are frozen. On 14 small reactions of ours, the local approximation was 0.014 eV (0.6% of their mean size) from canonical CCSD(T) on average, and at most 0.04 eV (3%), and bound every complex a little too weakly.", "water": "With outer waters, a water molecule's chemical potential is the step from (H₂O)₁₂ to (H₂O)₁₃, by the means of about 16 searches of each. Without them, it's that of one molecule in the continuum, at 55.34 mol/L.", "properties": "Charges, spins and Wiberg's bond orders are of ωB97M-V's orbitals in SMD, in intrinsic atomic orbitals that are built on the free atoms' Hartree–Fock orbitals. The frontier levels are that calculation's too, where the lowest empty one is often a diffuse state, and the dipole is about the centre of mass.", "tests": "Of 464 species that were searched again with twice the starts, 13 came out over 14 kJ/mol lower with outer waters, which is 2.5 powers of ten in a constant, and 13 as much higher. The largest fall was 25 kJ/mol. Of 925 searches of outer waters on ions that had several, 1 ended over 25 kJ/mol above their middle one, or the lower of two. Such a stray is left out, but wouldn't be noticed in a complex with a ligand, which nearly always has only one. In 189 reactions with no outer waters, ωB97M-V/def2-QZVPPD was 2.9 kJ/mol from the main method on average (4.2% of their free energies' mean size). In 189 reactions with no outer waters, ωB97M-V by Psi4 was 0.9 kJ/mol from the main method on average (1.3% of their free energies' mean size).", "runs": "The runs below include those on rival forms, whose warnings needn't apply to the forms that are used."}, "results": [{"model": "with 12 outer waters", "equation": "[Sn(H₃SiO₄)(H₂O)₃]⁺ + H₃SiO₄⁻ ⇌ [Sn(H₃SiO₄)₂(H₂O)₂] + H₂O", "known_error": "Against 553 binding constants that were measured, or follow from measured constants, ωB97M-V's values with 12 outer waters were 2.5 powers of ten off on average (50% of their mean size), with a mean error of +1.8. The other methods' average misses were: PBE0-D3(BJ) 3.3, r²SCAN-D4 2.9, CCSD(T) 2.5 (on 131). Between like-charged cases that differ only in the ion or the ligand, the 2741 changes were off by 67% of their measured mean size, and 92% of the 1754 of a power of ten or more had the right sign. Within one oxidation state, the 2708 changes were off by 67% of their measured mean size, and 92% of the 1736 of a power of ten or more had the right sign. The check of ωB97M-V, whose marks were 2 powers of ten, 50% and 85%, was missed. For the 270 with a ligand that we class, like this one, as binding by one donor, the mean error was +0.3, with a standard deviation of 1.9. For the 47 with this case's charges, the mean error was +0.0, with a standard deviation of 2.1. For the 15 with this ion, the mean error was +0.1, with a standard deviation of 3.9. For the 5 with this ligand, the mean error was −0.6, with a standard deviation of 1.7.", "scatter": "Independent searches of one solute's outer waters scatter by about 6 kJ/mol, which here is a standard deviation of about 1.5 in the value.", "log₁₀ K of binding": {"ωB97M-V": 5.4, "PBE0-D3(BJ)": 4.3, "r²SCAN-D4": 4.0}, "agreement": "The 3 methods agree in sign, and span 1.4, or 26% of ωB97M-V's value. They share the structures and the model of the water, whose errors aren't in that spread."}, {"model": "with no outer waters", "equation": "[Sn(H₃SiO₄)(H₂O)₄]⁺ + H₃SiO₄⁻ ⇌ [Sn(H₃SiO₄)₂(H₂O)₂] + 2 H₂O", "known_error": "Against 553 binding constants that were measured, or follow from measured constants, ωB97M-V's values with no outer waters were 9.3 powers of ten off on average (185% of their mean size), with a mean error of +9.3. The other methods' average misses were: PBE0-D3(BJ) 10.0, r²SCAN-D4 10.1, LC-ωPBE-D3(BJ) 10.4, CCSD(T) 9.1 (on 188). Between like-charged cases that differ only in the ion or the ligand, the 2741 changes were off by 121% of their measured mean size, and 93% of the 1754 of a power of ten or more had the right sign. Within one oxidation state, the 2708 changes were off by 120% of their measured mean size, and 93% of the 1736 of a power of ten or more had the right sign. The check of ωB97M-V, whose marks were 2 powers of ten, 50% and 85%, was missed. For the 270 with a ligand that we class, like this one, as binding by one donor, the mean error was +6.9, with a standard deviation of 5.1. For the 47 with this case's charges, the mean error was +7.4, with a standard deviation of 4.2. For the 15 with this ion, the mean error was +10.8, with a standard deviation of 7.8. For the 5 with this ligand, the mean error was +8.7, with a standard deviation of 4.0.", "log₁₀ K of binding": {"ωB97M-V": 15.6, "PBE0-D3(BJ)": 16.0, "r²SCAN-D4": 16.0, "LC-ωPBE-D3(BJ)": 16.8, "CCSD(T)": 16.7}, "agreement": "The 5 methods agree in sign, and span 1.2, or 8% of ωB97M-V's value. They share the structures and the model of the water, whose errors aren't in that spread.", "in_another_continuum": {"ωB97M-V in C-PCM": 20.1}}], "free_energy's_parts_kJ_per_mol": {"ωB97M-V energy in a vacuum": -526.8, "ωB97M-V SMD solvation": 426.5, "B3LYP-D4 nuclear motion, with spin and symmetry": 11.2, "total with no outer waters": -89.1, "ωB97M-V change to the model with outer waters": 58.5, "total with 12 outer waters": -30.6}, "species": [{"species": "[Sn(H₃SiO₄)(H₂O)₄]⁺", "spin": "singlet", "coordination_number": 5, "shape": "irregular, and nearest to square pyramidal", "opposite_each_other": ["H₂O and H₂O"], "bonds_to_the_centre": [{"donor": "O of H₃SiO₄", "B3LYP-D4_lengths_Å": [2.11], "ωB97M-V_bond_orders": [0.56]}, {"donor": "H₂O", "B3LYP-D4_lengths_Å": [2.34, 2.431, 2.738, 2.886], "ωB97M-V_bond_orders": [0.33, 0.27, 0.15, 0.11]}], "ωB97M-V_charges_e": {"Sn": 1.18, "H₃SiO₄": -0.64, "H₂O, on average": 0.12}, "the_ligands'_movable_protons_are_on": {"O": 3}, "most_positive_proton": {"on": "O", "ωB97M-V_charge_e": 0.432, "B3LYP-D4_bond_length_Å": 0.972}, "ωB97M-V_levels_eV": {"highest filled": -9.8, "lowest empty": 0.534}, "ωB97M-V_dipole_D": 13.26, "ωB97M-V_SMD_solvation_energy_kJ_per_mol": -366.3, "CCSD_T1_diagnostic": 0.0126, "B3LYP-D4_zero_point_energy_kJ_per_mol": 377.0, "symmetry_number": 1, "searched": {"relaxations by the learned potential": 660, "constitutions ranked by DFT": 41, "forms that DFT began to relax": 14}, "other_forms": [{"form": "[Sn(H₃SiO₄)(H₂O)₃]⁺", "spin": "singlet", "shape": "seesaw", "donors": {"O of H₃SiO₄": 1, "H₂O": 3}, "the_ligands'_movable_protons_are_on": {"O": 3}, "free_energy_above_it_with_no_outer_waters_kJ_per_mol": {"ωB97M-V": -11.9, "PBE0-D3(BJ)": -10.5, "r²SCAN-D4": -9.3, "LC-ωPBE-D3(BJ)": -14.0}}, {"form": "[Sn(H₃SiO₄)(H₂O)₂]⁺", "spin": "singlet", "shape": "trigonal pyramidal", "donors": {"O of H₃SiO₄": 1, "H₂O": 2}, "the_ligands'_movable_protons_are_on": {"O": 3}, "free_energy_above_it_with_no_outer_waters_kJ_per_mol": {"ωB97M-V": -10.0, "PBE0-D3(BJ)": -11.4, "r²SCAN-D4": -6.8, "LC-ωPBE-D3(BJ)": -15.3}}], "its_clusters_with_outer_waters": [{"its_form_in_this_cluster": {"form": "[Sn(H₃SiO₄)(H₂O)₃]⁺", "spin": "singlet", "shape": "seesaw", "donors": {"O of H₃SiO₄": 1, "H₂O": 3}, "the_ligands'_movable_protons_are_on": {"O": 3}}, "hydrogen_bonds_given_to_the_outer_waters": 9, "hydrogen_bonds_taken_from_them": 4, "ωB97M-V_charge_on_them_e": 0.47, "B3LYP-D4_bonds_to_the_centre_Å": {"O of H₃SiO₄": [2.057], "H₂O": [2.301, 2.473, 2.592]}, "ωB97M-V_chemical_potential_less_that_with_no_outer_waters_kJ_per_mol": -15.8}]}, {"species": "H₃SiO₄⁻", "spin": "singlet", "the_ligands'_movable_protons_are_on": {"O": 3}, "most_positive_proton": {"on": "O", "ωB97M-V_charge_e": 0.409, "B3LYP-D4_bond_length_Å": 0.968}, "ωB97M-V_most_negative_donor's_charge_e": -1.24, "ωB97M-V_levels_eV": {"highest filled": -9.673, "lowest empty": 0.75}, "ωB97M-V_dipole_D": 2.56, "ωB97M-V_SMD_solvation_energy_kJ_per_mol": -328.1, "CCSD_T1_diagnostic": 0.0133, "B3LYP-D4_zero_point_energy_kJ_per_mol": 118.1, "symmetry_number": 3, "searched": {"relaxations by the learned potential": 176, "constitutions ranked by DFT": 1, "forms that DFT began to relax": 5}, "its_clusters_with_outer_waters": [{"hydrogen_bonds_given_to_the_outer_waters": 3, "hydrogen_bonds_taken_from_them": 6, "ωB97M-V_charge_on_them_e": -0.26, "ωB97M-V_chemical_potential_less_that_with_no_outer_waters_kJ_per_mol": -28.3}, {"hydrogen_bonds_given_to_the_outer_waters": 3, "hydrogen_bonds_taken_from_them": 6, "ωB97M-V_charge_on_them_e": -0.26, "ωB97M-V_chemical_potential_less_that_with_no_outer_waters_kJ_per_mol": -24.0}, {"hydrogen_bonds_given_to_the_outer_waters": 3, "hydrogen_bonds_taken_from_them": 6, "ωB97M-V_charge_on_them_e": -0.25, "ωB97M-V_chemical_potential_less_that_with_no_outer_waters_kJ_per_mol": -29.5}]}, {"species": "[Sn(H₃SiO₄)₂(H₂O)₂]", "spin": "singlet", "coordination_number": 4, "shape": "seesaw", "bonds_to_the_centre": [{"donor": "O of H₃SiO₄", "B3LYP-D4_lengths_Å": [2.101, 2.102], "ωB97M-V_bond_orders": [0.56, 0.56]}, {"donor": "H₂O", "B3LYP-D4_lengths_Å": [2.633, 2.643], "ωB97M-V_bond_orders": [0.18, 0.17]}], "ωB97M-V_charges_e": {"Sn": 1.13, "H₃SiO₄, on average": -0.72, "H₂O, on average": 0.15}, "the_ligands'_movable_protons_are_on": {"O": 6}, "most_positive_proton": {"on": "O", "ωB97M-V_charge_e": 0.43, "B3LYP-D4_bond_length_Å": 0.972}, "ωB97M-V_levels_eV": {"highest filled": -9.533, "lowest empty": 0.609}, "ωB97M-V_dipole_D": 16.74, "ωB97M-V_SMD_solvation_energy_kJ_per_mol": -206.3, "CCSD_T1_diagnostic": 0.0134, "B3LYP-D4_zero_point_energy_kJ_per_mol": 382.4, "symmetry_number": 2, "searched": {"relaxations by the learned potential": 308, "constitutions ranked by DFT": 21, "forms that DFT began to relax": 9}, "other_forms": [{"form": "[Sn(H₃SiO₄)₂(H₂O)]", "spin": "singlet", "shape": "trigonal pyramidal", "donors": {"O of H₃SiO₄": 2, "H₂O": 1}, "the_ligands'_movable_protons_are_on": {"O": 6}, "free_energy_above_it_with_no_outer_waters_kJ_per_mol": {"ωB97M-V": -3.1, "PBE0-D3(BJ)": -3.5, "r²SCAN-D4": -0.9, "LC-ωPBE-D3(BJ)": -5.9}}], "B3LYP-D4_harmonic_wavenumbers_cm⁻¹": "60 64 82 85 102 120 130 134 140 150 165 172 188 192 201 223 229 247 255 292 302 321 322 379 386 395 401 418 418 424 428 449 461 628 636 734 761 778 784 808 808 855 871 900 911 959 982 1045 1079 1081 1087 1564 1566 3476 3476 3518 3528 3742 3743 3813 3821 3824 3824", "B3LYP-D4_atoms_Å": "Sn 0.000 0.000 0.000; O -1.321 0.659 -1.495; Si -1.396 0.753 -3.093; O -0.377 -0.358 -3.784; O -2.889 0.422 -3.702; O -0.974 2.234 -3.670; O 1.771 0.401 -1.059; Si 2.277 1.374 -2.230; O 2.188 0.732 -3.737; O 3.875 1.753 -2.119; O 1.351 2.757 -2.218; O 0.114 2.615 0.279; O 0.107 -2.066 -1.644; H -0.187 -1.124 -3.196; H -3.628 0.982 -3.419; H -0.158 2.600 -3.260; H 1.329 0.300 -3.940; H 4.183 2.180 -1.307; H 0.918 2.925 -1.352; H -0.773 3.000 0.378; H 0.612 2.914 1.059; H 0.969 -2.513 -1.600; H -0.550 -2.757 -1.454", "forms_compared_with_outer_waters": {"about": "Each is from its own search, and as DFT left it. Their free energies are by ωB97M-V and the learned potential's vibrations, and are unsure by about 10 kJ/mol. ", "forms": [{"form": "[Sn(H₃SiO₄)₂(H₂O)₂]", "spin": "singlet", "shape": "seesaw", "donors": {"O of H₃SiO₄": 2, "H₂O": 2}, "the_ligands'_movable_protons_are_on": {"O": 6}, "free_energy_kJ_per_mol": 0}, {"form": "[Sn(H₃SiO₄)₂(H₂O)]", "spin": "singlet", "shape": "trigonal pyramidal", "donors": {"O of H₃SiO₄": 2, "H₂O": 1}, "the_ligands'_movable_protons_are_on": {"O": 6}, "free_energy_kJ_per_mol": 21}]}, "its_clusters_with_outer_waters": [{"hydrogen_bonds_given_to_the_outer_waters": 7, "hydrogen_bonds_taken_from_them": 5, "ωB97M-V_charge_on_them_e": 0.22, "B3LYP-D4_bonds_to_the_centre_Å": {"O of H₃SiO₄": [2.118, 2.123], "H₂O": [2.585, 2.613]}, "ωB97M-V_chemical_potential_less_that_with_no_outer_waters_kJ_per_mol": -2.6}], "the_first_cluster's_B3LYP-D4_atoms_Å": "Sn 0.000 0.000 0.000; O -1.462 0.383 -1.490; Si -1.674 0.777 -3.041; O -0.530 0.120 -4.031; O -3.128 0.233 -3.576; O -1.606 2.400 -3.288; O 1.565 0.512 -1.332; Si 1.926 1.762 -2.283; O 1.910 1.401 -3.881; O 3.450 2.300 -1.980; O 0.820 2.980 -2.068; O -0.158 2.576 0.408; O 0.043 -2.363 -1.046; H -0.417 -0.869 -3.978; H -3.943 0.358 -3.011; H -0.783 2.807 -2.933; H 1.081 0.932 -4.140; H 3.785 2.135 -1.062; H 0.425 3.019 -1.163; H -1.028 2.632 0.866; H 0.561 2.713 1.080; H 0.719 -2.832 -0.501; H -0.847 -2.662 -0.742; O 2.021 2.788 1.990; H 2.758 2.330 1.519; H 1.940 2.325 2.838; O 4.715 4.361 -3.322; H 4.252 3.642 -2.833; H 4.201 5.158 -3.128; O 3.613 -0.946 -0.307; H 3.188 -1.740 0.076; H 2.879 -0.483 -0.782; O -2.630 -2.677 -0.422; H -3.041 -3.390 0.089; H -2.981 -1.839 -0.045; O 4.092 1.591 0.584; H 4.017 0.612 0.460; H 4.979 1.750 0.941; O -3.556 -0.052 0.094; H -2.829 0.144 -0.558; H -3.422 0.637 0.775; O -3.220 -2.578 -3.165; H -3.188 -1.618 -3.369; H -3.021 -2.630 -2.201; O -0.395 -2.557 -3.758; H -0.107 -2.574 -2.816; H -1.358 -2.735 -3.698; O -5.312 0.321 -2.018; H -4.836 0.211 -1.163; H -5.649 -0.579 -2.237; O 2.139 -3.264 0.506; H 2.570 -4.107 0.290; H 1.913 -3.336 1.448; O -2.677 2.287 1.576; H -2.619 2.235 2.543; H -3.302 3.011 1.409; O -5.991 -2.268 -2.827; H -5.050 -2.523 -2.970; H -6.308 -2.857 -2.125"}], "run_times": ["a search by a learned potential (OrbMol-v2, with a cheap continuum), with single points by B3LYP-D4 in C-PCM water in PySCF (21 atoms): 242 s on 16 vCPUs (AMD EPYC).", "relaxation of the likeliest forms by B3LYP-D4 in C-PCM water, in PySCF, 4 runs (18 to 21 atoms): 168 to 557 s each on 8 vCPUs (AMD EPYC, Intel Xeon).", "a search by a learned potential (OrbMol-v2, with a cheap continuum), with single points and forces by B3LYP-D4 in C-PCM water in PySCF, 3 runs (21 to 26 atoms): 257 to 837 s each on 16 vCPUs (AMD EPYC, Intel Xeon).", "a search by a learned potential (OrbMol-v2, with a cheap continuum), with single points by B3LYP-D4 in C-PCM water in PySCF, 2 runs (3 to 8 atoms): 18 to 67 s each on 8 vCPUs (AMD EPYC).", "relaxation of the likeliest forms by B3LYP-D4 in C-PCM water, in PySCF, 2 runs (3 to 8 atoms): 17 to 177 s each on 4 vCPUs (AMD EPYC).", "vibrations by B3LYP-D4 in C-PCM water, in PySCF, 2 runs (3 to 8 atoms): 5 to 91 s each on 4 vCPUs (AMD EPYC).", "def2-TZVPD single points in PySCF, in four functionals in SMD water, and in ωB97M-V also in C-PCM and a vacuum, 12 runs (3 to 21 atoms): 11 to 997 s each on 4 vCPUs (AMD EPYC, Intel Xeon).", "vibrations by B3LYP-D4 in C-PCM water, in PySCF, 6 runs (15 to 23 atoms): 187 to 744 s each on 16 vCPUs (AMD EPYC).", "a search of outer waters by a learned potential (OrbMol-v2, with a cheap continuum), 7 runs (44 to 59 atoms): 609 to 1,194 s each on 32 vCPUs (AMD EPYC, Intel Xeon).", "relaxation with outer waters by B3LYP-D4 in C-PCM water, in PySCF, 5 runs (44 to 57 atoms): 348 to 1,049 s each on 16 vCPUs (AMD EPYC, Intel Xeon).", "def2-TZVPD single points in PySCF, in three functionals in SMD water, 4 runs (54 to 59 atoms): 761 to 1,171 s each on 32 vCPUs (AMD EPYC).", "vibrations with outer waters by B3LYP-D4 in C-PCM water, in PySCF, 10 runs (44 to 59 atoms): 1,371 to 2,193 s each on 32 vCPUs (AMD EPYC, Intel Xeon).", "def2-TZVPD single points in PySCF, in three functionals in SMD water, 3 runs (44 atoms): 546 to 598 s each on 16 vCPUs (AMD EPYC, Intel Xeon).", "relaxation of the likeliest forms by B3LYP-D4 in C-PCM water, in PySCF (26 atoms): 701 s on 16 vCPUs (AMD EPYC).", "def2-TZVPD single points in PySCF, in four functionals in SMD water, and in ωB97M-V also in C-PCM and a vacuum (23 atoms): 568 s on 8 vCPUs (AMD EPYC).", "a search for forms with more bound waters by a learned potential (OrbMol-v2, with a cheap continuum), with single points by B3LYP-D4 in C-PCM water in PySCF (26 atoms): 103 s on 8 vCPUs (AMD EPYC).", "relaxation with outer waters by B3LYP-D4 in C-PCM water, in PySCF, 2 runs (56 to 59 atoms): 903 to 1,315 s each on 32 vCPUs (AMD EPYC)."]}